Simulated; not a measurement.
{"formula": "CoPd9Pt2", "space_group": "P4/mmm", "property": "plasma frequency and Fermi velocity", "method": {"name": "r²SCAN", "program": "The DFT code and BoltzTraP2 26.3.1", "known_error": "In our tests on 28 metals, its plasma frequencies missed the measured ones by 13% in the median and were mostly too high, most of all in the magnets Fe and FeSn, at 1.7 and 2.6 times the measured."}, "notes": ["BoltzTraP2 interpolated the bands from 1836 irreducible k-points. The sums over the Fermi surface are at 300 K, without spin–orbit coupling. The plasma frequency is Drude's, unscreened. All electrons are taken to have one mean free path λ, which isn't calculated. Correlations that make electrons heavier are left out.", "These are the figures of the magnetic order that is given, and can change much with that order.", "The remaining notes are on the crystal's structure and ground state.", "r²SCAN puts the magnetic metals Cr, Fe and Co too low in energy beside many of their compounds, so one that has been made can seem unstable, most of all where that element is among its competing phases.", "r²SCAN can give a metal moments that are too large, or that the real one lacks, and can choose the wrong order."], "values": {"plasma_frequency_eV": 5.19, "rms_fermi_velocity_1e5_m_per_s": 3.78, "resistivity_times_mean_free_path_1e-16_ohm_m2": 9.14, "lowest_plasma_frequency_eV": 4.63, "highest_plasma_frequency_eV": 5.45, "resistivity_times_mean_free_path_along_best_axis_1e-16_ohm_m2": 8.2, "resistivity_times_mean_free_path_along_worst_axis_1e-16_ohm_m2": 11.9, "spin_polarisation_of_current_percent": 31}, "structure": {"cell": {"a": 3.884, "c": 11.751}, "sites": [["Co", "1a", 0, 0, 0], ["Pd", "1c", 0.5, 0.5, 0], ["Pd", "2e", 0, 0.5, 0.5], ["Pd", "2h", 0.5, 0.5, 0.3285], ["Pd", "4i", 0, 0.5, 0.1605], ["Pt", "2g", 0, 0, 0.3331]], "relaxed_in": "r²SCAN", "starting_structure": "a calculated one from the Alexandria database"}, "ground_state": {"method": "r²SCAN", "program": "dft", "energy_above_hull_meV_per_atom": 25, "magnetic_order": "ferromagnetic"}, "notes_on_the_results": {"notes": ["The plasma frequency is 5.45 eV in the ab plane and 4.63 along c, with a root mean square of 5.19.", "The resistivity times λ is 8.20 × 10⁻¹⁶ Ω m² in the ab plane and 11.9 along c, with a harmonic mean of 9.14.", "The mean plasma frequency is 4.20 eV for the majority spin and 3.05 eV for the minority spin, which add in squares. In these sums the two spins have 0.21 and 0.86 states per eV and atom, with root-mean-square velocities of 6.94 and 2.48 × 10⁵ m/s. With one relaxation time, the current's spin polarisation is 31%, in favour of the majority spin."]}, "run_times": {"this_property": ["r²SCAN single point with band energies, 16 runs (12 atoms, 486 k-points, spin-polarised): from 18 s (bands at 56 k-points) to 55 s (bands at 300 k-points) on 16 vCPUs (AMD EPYC), summing to 12 min.", "BoltzTraP2, band interpolation and Boltzmann transport, 5 runs (12 atoms, 29 bands): from 16 s (56 irreducible k-points) to 43 s (1,836 irreducible k-points) on 4 vCPUs (AMD EPYC), summing to 2.4 min.", "Together these used 3.3 vCPU-hours."]}}